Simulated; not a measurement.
{"formula": "RbBS3", "space_group": "P2_1/c", "property": "point defect", "of": {"defect": "Cl on S's site", "site": ["S", "4e", 0.0557, 0.6962, 0.8731]}, "method": {"name": "HSE06 supercell at one k-point, with the atoms held where r²SCAN left them after a search in PBEsol, and corrected for its size", "program": "VASP 6.6.1, with our DFT code for the band gap and the permittivities, and pydefect 0.10.1 for the correction"}, "notes": ["Only the nearest neighbours are listed, so longer bonds may be left out.", "The remaining notes are on the crystal's structure and ground state.", "The gap in r²SCAN is typically 20 to 30% too narrow, by our tests."], "caution": "Some of these results are doubtful; see the notes after them.", "values": {"host_band_gap_eV": 3.47, "stable_charges": [1, -1], "transition_levels": [{"charges": "+1/-1", "above_valence_band_eV": 1.57, "below_conduction_band_eV": 1.9}]}, "structure": {"cell": {"a": 7.128, "b": 11.925, "c": 5.83, "beta": 105.04}, "sites": [["Rb", "4e", 0.2412, 0.0802, 0.2976], ["B", "4e", 0.2084, 0.7317, 0.1839], ["S", "4e", 0.0557, 0.6962, 0.8731], ["S", "4e", 0.31, 0.5972, 0.348], ["S", "4e", 0.4337, 0.6772, 0.6689]], "relaxed_in": "r²SCAN", "starting_structure": "a measured one from the Crystallography Open Database"}, "ground_state": {"method": "r²SCAN", "program": "our DFT code", "energy_above_hull_meV_per_atom": 0, "magnetic_order": "none"}, "notes_on_the_results": {"notes": ["Charges from +1 to −1 were calculated, in a supercell of 60 atoms whose images lie 10.3 Å apart. There, at one mean-value k-point, away from Γ, VASP relaxed 14 defect structures with PBEsol, and then, with r²SCAN, the best at each charge that the defect held. A relaxation stops, often at its first step in the second functional, once it is predicted to gain under 4 meV more in the first or 8 meV in the second, and that gain is counted. One that runs out of steps may have up to 50 meV left. The size correction (after Kumagai and Oba) uses a static permittivity of 5.9 to 9.0 by axis. Of three sites it is on the one that is lowest at a charge of +1, by 0.49 and 0.78 eV in PBEsol. Its other charges were started only there, and on another site its levels may differ.", "VASP then ran HSE06 on three of the defect's structures and on the perfect cell, with the atoms held. Those are the states that were stable in r²SCAN or might become so, and the hybrid hasn't tested any other charge. The valence-band top is the perfect cell's highest level, moved by r²SCAN's step from its k-point to the true top, and the gap of 3.5 eV is HSE06's by our DFT code.", "As the Fermi level rises through the gap, the defect's charge goes from +1 to −1. (+1/−1) lies 1.57 eV above the valence-band top and 1.90 eV below the conduction-band bottom. It takes more than one electron at once (negative U), and there the charge 0 lies 0.18 eV higher.", "Counting from the valence-band top, the study from r²SCAN's energies, in the same gap, has (+1/−1) at 1.50 eV.", "At a charge of +1, it has 1 B at 1.89 Å, where S had 2 B at 1.90 to 1.94 Å (of which 1 B is now 3.02 Å away), and lies 0.4 Å off the site. At a charge of −1, it has 1 B at 1.90 Å, where S had 2 B at 1.90 to 1.94 Å (of which 1 B is now 3.30 Å away), and lies 0.6 Å off the site, and 2 S atoms have moved 0.8 to 1.1 Å off their sites.", "HSE06 often makes so wide a gap too narrow, by a few tenths of an eV or, in the widest, by over 2 eV, so levels may lie further from one edge or both than is given, and one just inside the true gap may be missed."], "on_the_method": {"known_error": "Twenty donors' levels were 0.13 eV from measured ones on average, but the eight deeper than 0.1 eV were 0.3 off and the worst 1.2."}}, "run_times": {"this_property": ["Our DFT code, r²SCAN single point (20 atoms, 24 k-points): 10 s on 4 vCPUs (Intel Xeon).", "Our DFT code, HSE06 single point with band energies (20 atoms, 24 k-points, bands at 4 k-points): 93 s on 32 vCPUs (AMD EPYC).", "Our DFT code, r²SCAN single point with band energies (20 atoms, 40 k-points, bands at 4 k-points): 23 s on 4 vCPUs (AMD EPYC).", "Our DFT code, r²SCAN DFPT Γ-point phonons, permittivity and Born charges with their ground state (20 atoms, 40 k-points, further k-points of its own for the field's response): 43 s on 16 vCPUs (AMD EPYC).", "pydefect, finite-size charge corrections, 15 runs: 2 to 4 s each on 4 vCPUs, summing to 35 s.", "Its runs, timed or not, include those on the perfect crystal, and the semilocal search for the defect's structures."]}}